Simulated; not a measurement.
{"formula": "Ti3GaH", "space_group": "Pm-3m", "property": "Bader charges", "method": {"name": "r²SCAN, with Bader's analysis of the density", "program": "our DFT code", "known_error": "In our tests on over 100 crystals, our DFT code's and VASP's mean charges of an element differed by 0.01 e in the median, and by about 0.3 e at most, in perchlorates, where our DFT code's match a calculation with all the electrons."}, "notes": ["A Bader charge is not an oxidation state: in a salt it's usually smaller, and in an alloy it also counts how the atoms share the space.", "Our own script averages the atoms' charges, and gives any maximum of the density on a bond between two like atoms of a non-metal or metalloid to those atoms.", "Electrons between the atoms, as in an electride, count as an atom's unless the density has a maximum there."], "values": {"mean_charges_e": {"Ti": 0.85, "Ga": -1.65, "H": -0.89}, "mean_basin_volumes_Å3": {"Ti": 12.4, "Ga": 22.9, "H": 5.5}}, "structure": {"cell": {"a": 4.032}, "sites": [["Ti", "3c", 0, 0.5, 0.5], ["Ga", "1a", 0, 0, 0], ["H", "1b", 0.5, 0.5, 0.5]], "relaxed_in": "r²SCAN", "starting_structure": "a calculated one, made by putting other elements into a structure from the Materials Project or the Crystallography Open Database and relaxing it with the learned potential PET-OMat"}, "ground_state": {"method": "r²SCAN", "program": "our DFT code", "energy_above_hull_meV_per_atom": 0, "magnetic_order": "none"}, "run_times": {"this_property": ["Our DFT code, r²SCAN single point with Bader charges (5 atoms, 1,372 k-points): 18 s on 4 vCPUs (Intel Xeon)."]}}